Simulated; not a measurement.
{"formula": "HfZr2Pd2", "space_group": "P4/mbm", "property": "Bader charges", "method": {"name": "r²SCAN, with Bader's analysis of the density", "program": "our DFT code", "known_error": "In our tests on over 100 crystals, our DFT code's and VASP's mean charges of an element differed by 0.01 e in the median, and by about 0.3 e at most, in perchlorates, where our DFT code's match a calculation with all the electrons."}, "notes": ["A Bader charge is not an oxidation state: in a salt it's usually smaller, and in an alloy it also counts how the atoms share the space.", "Our own script averages the atoms' charges, and gives any maximum of the density on a bond between two like atoms of a non-metal or metalloid to those atoms.", "Electrons between the atoms, as in an electride, count as an atom's unless the density has a maximum there.", "The values leave out spin–orbit coupling."], "values": {"mean_charges_e": {"Hf": 0.71, "Zr": 1.43, "Pd": -1.79}, "mean_basin_volumes_Å3": {"Hf": 20.5, "Zr": 15.2, "Pd": 23.6}}, "structure": {"cell": {"a": 7.652, "c": 3.35}, "sites": [["Hf", "2a", 0, 0, 0], ["Zr", "4h", 0.1718, 0.6718, 0.5], ["Pd", "4g", 0.3724, 0.8724, 0]], "relaxed_in": "r²SCAN", "starting_structure": "a calculated one from the Alexandria database"}, "ground_state": {"method": "r²SCAN", "program": "our DFT code", "energy_above_hull_meV_per_atom": 68, "magnetic_order": "none"}, "run_times": {"this_property": ["Our DFT code, r²SCAN single point with Bader charges (10 atoms, 450 k-points): 58 s on 4 vCPUs (Intel Xeon)."]}}